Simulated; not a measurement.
{"formula": "FeNiIr6", "space_group": "P4/mmm", "property": "relaxed structure and formation energy", "method": {"name": "r²SCAN", "program": "our DFT code", "known_error": "On magnetic metals in our tests, it missed measured formation enthalpies by 0.08 eV per atom and volumes by 2% on average. Its competing phases and elements may have used any of our builds. Put on one zero, their energies agreed within 0.13 meV per atom in nine of ten, but about one magnetic run in fifty ended in another state."}, "notes": ["A learned potential took the relaxation's first steps, and DFT finished it. No distortion of lower symmetry was looked for, except any that an order of spins or orbitals brings, so the crystal may be unstable against one.", "The values with spin–orbit coupling rest on a further run, with no atom moved and the spins started along c. All the others leave it out. In our tests on six compounds, our DFT code and VASP differed by 0.01 eV per atom on average in the coupling's effect on the formation energy.", "The hull is built from a list of measured and predicted phases of these elements, in the same method. Most of those were relaxed by a learned potential and then loosely by DFT, which in a few left the potential's cell as it was.", "In our tests the cohesive energies of 22 transition metals missed by 0.4 eV per atom on average, and a compound carries its elements' errors in proportion.", "The states at the Fermi level are averaged over about 0.1 eV.", "A label such as Ir1 counts that element's sites, in the structure's order.", "The formation energy is relative to ferromagnetic bcc Fe, ferromagnetic fcc Ni and fcc Ir.", "Our list of phases has no other structure of this formula, so none was compared.", "r²SCAN puts the magnetic metals Cr, Fe and Co too low in energy beside many of their compounds, so one that has been made can seem unstable, most of all where that element is among its competing phases. In our tests, the formation energies of CoSb, Co₂P, Zr₂Co, HfCo₂, FeGe, FeSi and Cr₃Si lay about 0.1 to 0.2 eV per atom above measured ones, but those of Pt's alloys with Cr or Fe (CrPt₃, FePt, FePt₃ and Fe₃Pt) lay about as far below.", "r²SCAN can give a metal moments that are too large, or that the real one lacks, and can choose the wrong order."], "caution": "Some of these results are doubtful; see the notes after them.", "structure": {"cell": {"a": 3.792, "c": 7.587}, "sites": [["Fe", "1a", 0, 0, 0], ["Ni", "1b", 0, 0, 0.5], ["Ir", "1c", 0.5, 0.5, 0], ["Ir", "1d", 0.5, 0.5, 0.5], ["Ir", "4i", 0, 0.5, 0.2509]], "relaxed_in": "r²SCAN", "before_relaxation": {"source": "a calculated one from the Alexandria database", "space_group": "P4/mmm", "cell": {"a": 3.814, "c": 7.619}, "sites": [["Fe", "1a", 0, 0, 0], ["Ni", "1b", 0, 0, 0.5], ["Ir", "1c", 0.5, 0.5, 0], ["Ir", "1d", 0.5, 0.5, 0.5], ["Ir", "4i", 0, 0.5, 0.2478]]}}, "values": {"formation_energy_eV_per_atom": 0.005, "energy_above_hull_meV_per_atom": 77, "cohesive_energy_eV_per_atom": 6.5, "band_gap_eV": 0.0, "states_at_fermi_level_per_eV_per_atom": 0.98, "unenhanced_sommerfeld_coefficient_mJ_per_K2_per_mol_of_atoms": 2.3, "density_g_per_cm3": 19.29, "volume_Å3_per_atom": 13.64, "magnetic_order": "ferrimagnetic", "kind_of_order_is_decided_in_this_method": true, "net_moment_μB_per_formula_unit": 2.26, "formation_energy_with_spin_orbit_eV_per_atom": -0.009, "band_gap_with_spin_orbit_eV": 0.0, "states_at_fermi_level_with_spin_orbit_per_eV_per_atom": 1.03, "dimensions_of_bonding": 3, "is_polar": false, "nearest_neighbours_Å": {"Fe–Ir": 2.68, "Ir–Ir": 2.68, "Ni–Ir": 2.68}, "neighbours": {"Fe": "12 Ir (4 at 2.68 and 8 at 2.69 Å) [cuboctahedron]", "Ni": "12 Ir at 2.68 Å [cuboctahedron]", "Ir1": "4 Fe at 2.68 Å and 8 Ir at 2.69 Å [cuboctahedron]", "Ir2": "8 Ir at 2.68 Å and 4 Ni at 2.68 Å [cuboctahedron]", "Ir3": "2 Ni at 2.68 Å, 8 Ir (6 at 2.68 and 2 at 2.69 Å) and 2 Fe at 2.69 Å [cuboctahedron]"}, "shortest_distances_of_other_pairs_Å": {"Fe–Fe": 3.79, "Ni–Ni": 3.79, "Fe–Ni": 3.79}, "lowest_mixture_of_other_formulas": [{"formula": "FeIr7", "space_group": "Fm-3m", "share_of_atoms": 0.8, "formation_energy_eV_per_atom": -0.071, "structure_is_from": "Alexandria"}, {"formula": "FeNi3", "space_group": "Pm-3m", "share_of_atoms": 0.1, "formation_energy_eV_per_atom": -0.13, "structure_is_from": "the Materials Project"}, {"formula": "NiIr", "space_group": "I4_1/amd", "share_of_atoms": 0.1, "formation_energy_eV_per_atom": -0.021, "structure_is_from": "Alexandria"}], "energy_above_that_mixture_meV_per_atom": 77}, "notes_on_the_results": {"notes": ["In its magnetic order, a distortion shifts atoms by up to 0.02 Å, which is averaged out in the structure that is given."]}, "run_times": {"relaxation_and_ground_state": ["The learned potential PET-OMat, first guess at the structure, which DFT may not use (8 atoms): 12 s on 4 vCPUs (AMD EPYC).", "Our DFT code, r²SCAN single point, 8 runs: from 11 s (8 atoms, 432 k-points, light settings) to 33 s (8 atoms, 810 k-points, spin-polarised) on 4 vCPUs (Intel Xeon), summing to 2.9 min.", "Our DFT code, r²SCAN single point, 6 runs (16 atoms, spin-polarised): from 5 s (256 k-points, light settings) to 27 s (400 k-points) on 16 vCPUs (AMD EPYC), summing to 91 s.", "Our DFT code, r²SCAN relaxation, 3 runs (spin-polarised): from 14 s (8 atoms, 810 k-points, 4 steps) to 16 s (8 atoms, 384 k-points, 5 steps) on 16 vCPUs, summing to 44 s.", "Our DFT code, r²SCAN relaxation (16 atoms, 192 k-points, spin-polarised, 6 steps): 17 min on 16 vCPUs (Intel Xeon).", "Our DFT code, r²SCAN single point, 2 runs (16 atoms, 400 k-points, spin-polarised): 3.2 to 4.1 min each on 32 vCPUs (Intel Xeon).", "Our DFT code, r²SCAN single point with band energies (16 atoms, 400 k-points, bands at 164 k-points, spin-polarised): 54 s on 16 vCPUs (Intel Xeon).", "Our DFT code, r²SCAN single point with density of states (16 atoms, 80 k-points, 640-point k-mesh for the density of states, spin-polarised): 23 s on 16 vCPUs (AMD EPYC).", "Our DFT code, r²SCAN+SOC single point with density of states (16 atoms, 80 k-points, 640-point k-mesh for the density of states): 49 s on 16 vCPUs (AMD EPYC).", "Together these used 9.9 vCPU-hours."]}}